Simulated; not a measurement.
{"formula": "PdPt2Zn", "space_group": "P4/mmm", "property": "Bader charges", "method": {"name": "r²SCAN, with Bader's analysis of the density", "program": "our DFT code", "known_error": "In our tests on over 100 crystals, our DFT code's and VASP's mean charges of an element differed by 0.01 e in the median, and by about 0.3 e at most, in perchlorates, where our DFT code's match a calculation with all the electrons."}, "notes": ["A Bader charge is not an oxidation state: in a salt it's usually smaller, and in an alloy it also counts how the atoms share the space.", "Our own script averages the atoms' charges, and gives any maximum of the density on a bond between two like atoms of a non-metal or metalloid to those atoms.", "Electrons between the atoms, as in an electride, count as an atom's unless the density has a maximum there.", "The values leave out spin–orbit coupling."], "structure": {"cell": {"a": 2.78, "c": 7.576}, "sites": [["Pd", "1a", 0, 0, 0], ["Pt", "2h", 0.5, 0.5, 0.2657], ["Zn", "1b", 0, 0, 0.5]], "relaxed_in": "r²SCAN", "starting_structure": "a calculated one from the Alexandria database"}, "values": {"mean_charges_e": {"Pd": 0.11, "Pt": -0.4, "Zn": 0.69}, "mean_basin_volumes_Å3": {"Pd": 14.4, "Pt": 17.2, "Zn": 9.8}}, "ground_state": {"method": "r²SCAN", "program": "our DFT code", "energy_above_hull_meV_per_atom": 25, "magnetic_order": "none"}, "run_times": {"this_property": ["Our DFT code, r²SCAN single point with Bader charges (4 atoms, 3,468 k-points): 13 s on 4 vCPUs (AMD EPYC)."]}}